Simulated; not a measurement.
{"formula": "Cs4HfS4", "space_group": "I-42m", "property": "spin–orbit splittings at the band edges", "method": {"name": "r²SCAN with spin–orbit coupling", "program": "dft", "known_error": "In our tests on 11 semiconductors with no atom heavier than tellurium, r²SCAN's split-off energies were typically 5% under the measured ones (in Carrier and Wei, arXiv:cond-mat/0403409), while its gaps are usually too narrow, and its spin splittings have had only one test against measurement (Sakano et al., arXiv:1205.3005)."}, "notes": ["The bands, and so the gap, were made self-consistent with spin–orbit coupling, with no atom moved.", "Coordinates of k are in the reciprocal axes of the conventional cell.", "The remaining notes are on the crystal's structure and ground state.", "The gap in r²SCAN+rVV10 is typically 20 to 30% too narrow, by our tests."], "structure": {"cell": {"a": 7.013, "c": 13.825}, "sites": [["Cs", "8i", 0.1923, 0.1923, 0.3545], ["Hf", "2a", 0, 0, 0], ["S", "8i", 0.1953, 0.1953, 0.1014]], "relaxed_in": "r²SCAN+rVV10", "starting_structure": "a calculated one from the Alexandria database"}, "values": {"r²SCAN_gap_without_the_coupling_eV": 3.42, "r²SCAN_gap_with_the_coupling_eV": 3.4, "valence_top_at": "near k = (0.04, 0.04, 1)", "conduction_bottom_at": "near k = (0.02, 0, 1)", "valence_spin_splitting_meV": 7, "valence_spin_splitting_coefficient_α_eV_Å": "under 0.05", "conduction_spin_splitting_meV": 5, "conduction_spin_splitting_coefficient_α_eV_Å": 0.12}, "ground_state": {"method": "r²SCAN+rVV10", "program": "dft", "energy_above_hull_meV_per_atom": 48, "magnetic_order": "none"}, "notes_on_the_results": {"notes": ["Without the coupling, the valence edge at the zone-boundary point k = (0, 0, 1) has three levels within 73 meV. With it, the second pair of levels there lies 3.9 meV lower than the first, and the third 108 meV lower. The closest fit to one threefold level has a split-off energy of 73 meV. That doesn't count as a value, since the fit misses one of the levels by 16 meV.", "Without the coupling, the conduction edge isn't a threefold level that lies clear of the other bands, so it gets no split-off energy.", "Spins at the valence edge: the band's two branches lie 7.5 meV apart. The edge lies 0.053 Å⁻¹ from the zone-boundary point k = (0, 0, 1), where time reversal makes them meet, and 1.9 meV higher than the band there. Near that point they have no splitting that is linear in k, or one with a coefficient under 0.05 eV Å. The fit gives about 0.042, which is too small to be resolved here.", "Spins at the conduction edge: the band's two branches lie 4.6 meV apart. The edge lies 0.019 Å⁻¹ from the zone-boundary point k = (0, 0, 1), where time reversal makes them meet, and 1.1 meV lower than the band there. Near that point they part by 2αk, with a linear coefficient α of 0.12 eV Å across [0 0 1] and next to nothing along it. The spins turn the opposite way to k as k goes round the point, in Dresselhaus's pattern. Their component along any one axis makes up at most 50% of their squared length, with each direction of k weighted by its splitting squared. Rashba's pattern makes up 0% of the spins' squared length, with the same weights.", "The remaining notes are on the crystal's structure and ground state.", "The crystal lies 48 meV per atom above another structure of this formula, one built by analogy with a form of Cs₄HfO₄, in space group P2_1/c."]}, "run_times": {"this_property": ["r²SCAN single point, 2 runs (9 atoms): 11 s (32 k-points) and 16 s (147 k-points) on 4 vCPUs (Intel Xeon).", "r²SCAN single point with band energies, 3 runs (9 atoms, 32 k-points): from 9 s (bands at 12 k-points) to 22 s (bands at 41 k-points) on 4 vCPUs, summing to 46 s.", "r²SCAN+SOC single point with band energies (9 atoms, 32 k-points, with a search for the band edges over many further k-points): 46 s on 16 vCPUs (Intel Xeon).", "Together these used 17 vCPU-minutes."]}}